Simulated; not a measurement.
{"series": "Guests making the same hops into vacancies of amorphous Ni₅₅W₄₅, in which only the guest changes", "guest": "Ru", "host": "amorphous Ni₅₅W₄₅", "what": "One Ru atom on a site of Ni or W, hopping into a vacancy of that site's element beside it. A real glass needn't diffuse by vacancies, which can close up, above all when it's warm.", "method": "Plane-wave PAW DFT in our DFT code, in neutral cells at the host's own lattice, with a Gaussian smearing of 0.1 eV and no vibrational terms. r²SCAN relaxed the atoms to about 0.025 eV/Å, and ran climbing-image elastic bands to 0.06, at the one k-point (¼, ¼, ¼) and without the program's default test that a top has only one unstable direction. Its energies are single points with a search for lower electronic states, on a shifted 2×2×2 mesh, with a smooth cutoff centred on 510 eV, and are extrapolated to no smearing. PBEsol and RPBE have the same structures, scaled to the host's volume in that functional, with no relaxation or search of their own, so a very low barrier can come out negative. They start from r²SCAN's state, or for a foreign guest from V to Ni afresh, with a moment on it.", "search": "The learned potential PET-MAD-S 1.6 tried 24 random vacancies, each with up to three of its nearest like atoms. 18 stayed open at both ends of a hop with a barrier, and each took its easiest such hop. r²SCAN ran 12 of them for the host's own atom, and these are among those that it confirmed. So they aren't a fair sample of all its sites, and probably favour that atom over a guest. A guest starts from that atom's band. The potential also relaxed three bowed paths for it, and r²SCAN ran the lowest that went another way, if that was about as low. Other neighbours' hops, and the vacancy's way back round the guest, weren't tried.", "definitions": "The substitution energy is that of exchanging a host atom for the guest, with both elements as reservoirs. It and the binding count from any lower state to which the host relaxed once its atom was put back (host_settled_by_eV). A vacancy's formation energy is against its own element too. The binding is positive where the guest makes the vacancy cheaper to form. The barrier is the path's top over its start. The activation over the host's own atom is the guest's barrier, less that atom's on the same hop and less the binding. An element's reference is its crystal, relaxed in each functional: hexagonal close-packed Ru; face-centred cubic Ni (μB an atom: 0.7 in r²SCAN, 0.6 in PBEsol, 0.7 in RPBE); body-centred cubic W. A rate is (kT/h) exp(−barrier/kT), with that prefactor assumed, for a guest that is already at the start. It ignores the hop back, and so is no rate of diffusion. Neighbours lie within 0.45 Å of the sum of the two covalent radii. Charges and volumes are Bader's, and are null where the program warned of unstable basins at or beside the guest, and for Be, whose charges proved erratic. Moments are Hirshfeld's, and in a host that is otherwise no magnet a small one on the cell alone may be an artefact. atoms_near lists those within 3.6 Å of the guest, by their x, y and z from it in Å. band is at the one k-point, and gives each image's distance of the guest from its start in Å, and its energy in eV. Of the other bands, an unfinished one was usually stopped as too high, so its top is no saddle, and one to no well ends under 0.05 eV below its top. band's_warnings are the program's own codes. estimated_change_at_a_relaxed_volume_eV comes from the pressures and the bulk modulus, and isn't included in any value.", "lab_check": "This missed its check. In 14 cases in glasses of metals alone, changes between guests in the main method's mean activation over the host's own atom were set against those in measured activation energies of diffusion (Hahn et al., 1987; Dörner and Mehrer, 1991; Sharma et al., 1994; Faupel et al., 2003). They were off by a mean of 0.28 eV, or 99% of their measured size, and 3 of the 6 over 0.3 eV had the right sign. No barrier, binding, substitution energy or vacancy's energy was checked by itself.", "known_errors": "Sites differ, and one guest's barriers in one host scatter by a median 60% of their mean. A missed path leaves a barrier too high. Twice as many bowed paths from another seed moved 48 barriers by a mean of 0.000 eV (0.0% of their mean size). Going from the one k-point to the mesh moved 1309 barriers of voids and vacancies by a mean of 0.05 eV (5% of their mean size), and a 3×3×3 mesh then moved 16 voids' barriers by a mean of 0.02 eV (1% of their mean size). VASP's r²SCAN, on the same structures, differed from 23 barriers by a mean of 0.005 eV (0.5% of their mean size). The test of a top's order left 13 voids' barriers unchanged, 12 of them in metallic glasses. Three more, in trial cells of nitrides, gave no comparison, as the repeat found a lower start. No larger cell was tried.", "the_host": {"cells": "3 periodic cells with no surface, chosen from four or five for a low energy and no strong Bragg peak, though so small a cell can be partly ordered or demixed. Learned potentials quenched them from the melt (NEP89, under 1 GPa, at about 2 and 30 K/ps; PET-MAD-S 1.6 at about 60 K/ps). The learned PET-MAD-S 1.6 annealed each briefly and kept whichever of 520 or more local disturbances, swaps of unlike atoms among them, lowered it, and r²SCAN relaxed it to about zero stress. Such a glass can still settle further, and a deposited film can be more porous, less pure or crystalline.", "atoms_in_a_cell": {"Ni": 55, "W": 45}, "in_r²SCAN_without_spin": {"density_g_cm3": 14.75, "one_cell's_rough_bulk_modulus_GPa": 280, "states_at_the_Fermi_level_per_eV_and_atom": 0.85, "mean_Bader_charges_e": {"Ni": -0.38, "W": 0.46}}}, "over_the_hops": {"on_Ni_sites": {"substitution_energy_eV": {"count": 3, "mean": {"r²SCAN": 0.11, "PBEsol": 0.22, "RPBE": 0.13}, "r²SCAN's_range": [-0.09, 0.22], "r²SCAN's_standard_error": 0.1, "methods'_agreement_beyond_0.05_eV": {"on_each_member's_sign": {"agree": 2, "disagree": 0, "too_close_to_tell": 1}, "on_each_pair's_order": {"agree": 2, "disagree": 0, "too_close_to_tell": 1}}}, "binding_to_the_vacancy_eV": {"count": 3, "mean": {"r²SCAN": -0.01, "PBEsol": -0.03, "RPBE": -0.01}, "r²SCAN's_range": [-0.17, 0.17], "r²SCAN's_standard_error": 0.1, "methods'_agreement_beyond_0.05_eV": {"on_each_member's_sign": {"agree": 2, "disagree": 0, "too_close_to_tell": 1}, "on_each_pair's_order": {"agree": 3, "disagree": 0}}}, "barrier_eV": {"count": 2, "mean": {"r²SCAN": 0.22, "PBEsol": 0.19, "RPBE": 0.19}, "r²SCAN's_range": [0.09, 0.36], "r²SCAN's_standard_error": 0.14, "methods'_agreement_beyond_0.05_eV": {"on_each_member's_sign": {"agree": 2, "disagree": 0}, "on_each_pair's_order": {"agree": 1, "disagree": 0}}}, "activation_over_the_host's_own_atom_eV": {"count": 2, "mean": {"r²SCAN": -0.04, "PBEsol": 0.0, "RPBE": 0.01}, "r²SCAN's_range": [-0.11, 0.03], "r²SCAN's_standard_error": 0.07, "methods'_agreement_beyond_0.05_eV": {"on_each_member's_sign": {"agree": 0, "disagree": 0, "too_close_to_tell": 2}, "on_each_pair's_order": {"agree": 1, "disagree": 0}}}}, "on_W_sites": {"substitution_energy_eV": {"count": 1, "mean": {"r²SCAN": 0.08, "PBEsol": 0.12, "RPBE": 0.08}, "methods'_agreement_beyond_0.05_eV": {"on_each_member's_sign": {"agree": 1, "disagree": 0}}}, "binding_to_the_vacancy_eV": {"count": 1, "mean": {"r²SCAN": 0.06, "PBEsol": 0.01, "RPBE": 0.06}, "methods'_agreement_beyond_0.05_eV": {"on_each_member's_sign": {"agree": 0, "disagree": 0, "too_close_to_tell": 1}}}, "barrier_eV": {"count": 1, "mean": {"r²SCAN": 0.8, "PBEsol": 0.8, "RPBE": 0.77}, "methods'_agreement_beyond_0.05_eV": {"on_each_member's_sign": {"agree": 1, "disagree": 0}}}, "activation_over_the_host's_own_atom_eV": {"count": 1, "mean": {"PBEsol": -0.14, "RPBE": -0.2}, "methods'_agreement_beyond_0.05_eV": {"on_each_member's_sign": {"agree": 1, "disagree": 0}}}}}, "hops": [{"hop": 1, "cell": 2, "between_sites_of": "Ni", "barrier_eV": {"r²SCAN": 0.36, "PBEsol": 0.32, "RPBE": 0.3}, "end_over_start_eV": {"r²SCAN": -0.81, "PBEsol": -0.86, "RPBE": -0.81}, "substitution_energy_eV": {"r²SCAN": 0.22, "PBEsol": 0.33, "RPBE": 0.22}, "binding_to_the_vacancy_eV": {"r²SCAN": 0.17, "PBEsol": 0.12, "RPBE": 0.11}, "activation_over_the_host's_own_atom_eV": {"r²SCAN": -0.11, "PBEsol": -0.04, "RPBE": -0.05}, "barrier_of_the_host's_own_atom_eV": {"r²SCAN": 0.3, "PBEsol": 0.24, "RPBE": 0.23}, "vacancy's_formation_energy_with_no_guest_eV": {"r²SCAN": 2.0, "PBEsol": 2.16, "RPBE": 1.98}, "log10_of_the_hop's_rate_per_s": {"100 °C": {"r²SCAN": 8.0, "PBEsol": 8.6, "RPBE": 8.9, "spread": 0.9}, "400 °C": {"r²SCAN": 10.4, "PBEsol": 10.8, "RPBE": 10.9, "spread": 0.5}}, "in_r²SCAN": {"with_no_vacancy": {"distance_from_the_site_Å": 0.1, "neighbours": {"Ni": {"count": 5, "shortest_Å": 2.45, "mean_Å": 2.55}, "W": {"count": 7, "shortest_Å": 2.48, "mean_Å": 2.76}}, "charge_e": -0.64, "volume_Å³": 14.9, "moment_μB": 0.0}, "at_the_start": {"neighbours": {"Ni": {"count": 4, "shortest_Å": 2.43, "mean_Å": 2.57}, "W": {"count": 7, "shortest_Å": 2.51, "mean_Å": 2.74}}, "charge_e": -0.62, "volume_Å³": 15.9, "moment_μB": 0.0, "atoms_near": "Ni -2.31 -0.73 0.18; Ni 0.96 -2.23 0.64; W 0.56 2.40 0.49; Ni 1.54 -1.36 -1.53; W 2.04 0.12 1.56; W -1.72 1.52 -1.27; W 0.59 0.94 -2.43; W -0.95 -1.73 -1.84; Ni 2.52 0.94 -0.71; W -1.86 1.37 1.67; Ni 0.34 1.17 2.97; W -1.31 -2.94 0.62"}, "at_the_top": {"neighbours": {"Ni": {"count": 4, "shortest_Å": 2.4, "mean_Å": 2.6}, "W": {"count": 7, "shortest_Å": 2.5, "mean_Å": 2.81}}, "charge_e": -0.56, "volume_Å³": 16.5, "moment_μB": 0.0, "atoms_near": "Ni -2.25 -0.64 -0.54; W 2.39 0.22 0.71; W -1.64 1.60 1.09; Ni 1.30 -2.22 -0.19; W 0.95 2.44 -0.10; W -1.23 1.46 -1.88; Ni 0.70 1.18 2.31; Ni 1.73 -0.77 -1.96; W -0.69 -1.45 -2.46; W -1.00 -2.81 -0.11; W -2.82 -0.67 1.76; Ni 3.01 1.25 -1.46"}, "moving_most_across_the_top": "the guest", "at_the_end": {"neighbours": {"Ni": {"count": 5, "shortest_Å": 2.54, "mean_Å": 2.64}, "W": {"count": 7, "shortest_Å": 2.58, "mean_Å": 2.79}}, "charge_e": -0.47, "volume_Å³": 15.9, "moment_μB": 0.0}, "jump_Å": 2.27, "neighbours_left_behind": 6, "other_atoms_that_moved_over_1_Å": [], "band": [[0.0, 0.0], [0.1, 0.07], [0.4, 0.16], [0.8], [1.2, 0.15], [1.6, -0.18], [2.1, -0.64], [2.3, -0.78]], "moved_with_spin": false, "rise_in_the_cell's_pressure_from_start_to_top_GPa": -0.06, "estimated_change_at_a_relaxed_volume_eV": {"barrier": 0.0}}}, {"hop": 2, "cell": 2, "between_sites_of": "W", "barrier_eV": {"r²SCAN": 0.8, "PBEsol": 0.8, "RPBE": 0.77}, "end_over_start_eV": {"r²SCAN": 0.38, "PBEsol": 0.39, "RPBE": 0.36}, "substitution_energy_eV": {"r²SCAN": 0.08, "PBEsol": 0.12, "RPBE": 0.08}, "binding_to_the_vacancy_eV": {"r²SCAN": 0.06, "PBEsol": 0.01, "RPBE": 0.06}, "activation_over_the_host's_own_atom_eV": {"PBEsol": -0.14, "RPBE": -0.2}, "barrier_of_the_host's_own_atom_eV": {"r²SCAN": 0.96, "PBEsol": 0.93, "RPBE": 0.91}, "vacancy's_formation_energy_with_no_guest_eV": {"r²SCAN": 1.84, "PBEsol": 1.93, "RPBE": 1.64}, "log10_of_the_hop's_rate_per_s": {"100 °C": {"r²SCAN": 2.1, "PBEsol": 2.0, "RPBE": 2.5, "spread": 0.5}, "400 °C": {"r²SCAN": 7.1, "PBEsol": 7.1, "RPBE": 7.4, "spread": 0.3}}, "in_r²SCAN": {"with_no_vacancy": {"distance_from_the_site_Å": 0.2, "neighbours": {"Ni": {"count": 4, "shortest_Å": 2.52, "mean_Å": 2.71}, "W": {"count": 9, "shortest_Å": 2.56, "mean_Å": 2.86}}, "charge_e": -0.52, "volume_Å³": 15.9, "moment_μB": 0.0}, "at_the_start": {"neighbours": {"Ni": {"count": 5, "shortest_Å": 2.56, "mean_Å": 2.72}, "W": {"count": 8, "shortest_Å": 2.57, "mean_Å": 2.94}}, "charge_e": -0.42, "volume_Å³": 16.9, "moment_μB": 0.0, "atoms_near": "Ni -1.64 -1.94 -0.29; W 2.35 1.02 0.11; Ni 0.23 2.61 0.13; W 0.16 1.14 2.36; Ni 0.74 1.53 -2.03; Ni 1.64 -1.17 1.83; W -2.19 0.02 1.64; W 0.20 -1.76 -2.13; Ni -1.49 0.92 -2.50; W -0.61 -1.93 2.36; W -3.07 0.10 -0.76; W 0.54 -3.14 0.18; Ni 2.41 -0.28 -2.12; W 2.71 -1.90 -0.34"}, "at_the_top": {"neighbours": {"Ni": {"count": 5, "shortest_Å": 2.49, "mean_Å": 2.67}, "W": {"count": 6, "shortest_Å": 2.54, "mean_Å": 2.89}}, "charge_e": -0.31, "volume_Å³": 17.2, "moment_μB": 0.0, "atoms_near": "Ni 1.57 1.91 0.27; W -2.29 -0.97 -0.53; Ni 1.66 0.48 -1.88; Ni -0.72 -0.05 -2.51; W 1.07 0.08 2.39; W -1.40 -1.08 1.99; Ni -0.55 -2.69 -0.03; Ni -2.33 1.36 -1.24; W 3.01 -0.18 0.36; W 0.03 2.34 -2.04; Ni -2.77 1.04 1.13; Ni -1.11 1.28 2.88; Ni -1.31 3.08 0.07; W 1.16 -2.55 -1.87"}, "moving_most_across_the_top": "the guest", "at_the_end": {"neighbours": {"Ni": {"count": 8, "shortest_Å": 2.51, "mean_Å": 2.7}, "W": {"count": 4, "shortest_Å": 2.55, "mean_Å": 2.69}}, "charge_e": -0.34, "volume_Å³": 16.3, "moment_μB": 0.0}, "jump_Å": 2.13, "neighbours_left_behind": 7, "other_atoms_that_moved_over_1_Å": [], "band": [[0.0, 0.0], [0.2, 0.04], [0.5, 0.3], [1.0, 0.62], [1.4, 0.82], [1.9, 0.63], [2.1, 0.5]], "moved_with_spin": false, "rise_in_the_cell's_pressure_from_start_to_top_GPa": 0.29, "estimated_change_at_a_relaxed_volume_eV": {"barrier": 0.02}}}, {"hop": 3, "cell": 3, "between_sites_of": "Ni", "no_barrier": "From both sites the guest relaxed to within 1 Å of one place, so it makes no hop between them.", "substitution_energy_eV": {"r²SCAN": -0.09, "PBEsol": 0.02, "RPBE": -0.01}, "binding_to_the_vacancy_eV": {"r²SCAN": -0.03, "PBEsol": -0.05, "RPBE": 0.02}, "barrier_of_the_host's_own_atom_eV": {"r²SCAN": 1.86, "PBEsol": 1.93, "RPBE": 1.76}, "vacancy's_formation_energy_with_no_guest_eV": {"r²SCAN": 0.44, "PBEsol": 0.55, "RPBE": 0.38}, "in_r²SCAN": {"with_no_vacancy": {"distance_from_the_site_Å": 0.1, "neighbours": {"Ni": {"count": 7, "shortest_Å": 2.45, "mean_Å": 2.65}, "W": {"count": 7, "shortest_Å": 2.61, "mean_Å": 2.85}}, "charge_e": -0.45, "volume_Å³": 15.2, "moment_μB": 0.0}, "at_the_start": {"neighbours": {"Ni": {"count": 5, "shortest_Å": 2.5, "mean_Å": 2.62}, "W": {"count": 7, "shortest_Å": 2.43, "mean_Å": 2.77}}, "charge_e": -0.56, "volume_Å³": 15.6, "moment_μB": 0.0, "atoms_near": "W 1.69 0.93 1.47; Ni -1.91 0.78 -1.40; Ni 1.19 -1.59 -1.60; Ni 2.35 0.39 -0.99; Ni 0.28 0.52 -2.51; W -2.23 -1.50 0.25; W 0.64 -2.55 0.64; W -2.31 0.81 1.31; W 0.76 2.42 -1.16; Ni -0.55 2.68 0.85; W -0.34 -1.19 2.63; W -1.21 -1.80 -2.16; Ni -0.45 1.35 2.83"}}}, {"hop": 4, "cell": 3, "between_sites_of": "Ni", "barrier_eV": {"r²SCAN": 0.09, "PBEsol": 0.06, "RPBE": 0.09}, "end_over_start_eV": {"r²SCAN": -1.4, "PBEsol": -1.48, "RPBE": -1.28}, "substitution_energy_eV": {"r²SCAN": 0.18, "PBEsol": 0.33, "RPBE": 0.19}, "binding_to_the_vacancy_eV": {"r²SCAN": -0.17, "PBEsol": -0.17, "RPBE": -0.15}, "activation_over_the_host's_own_atom_eV": {"r²SCAN": 0.03, "PBEsol": 0.03, "RPBE": 0.06}, "barrier_of_the_host's_own_atom_eV": {"r²SCAN": 0.22, "PBEsol": 0.19, "RPBE": 0.18}, "vacancy's_formation_energy_with_no_guest_eV": {"r²SCAN": 1.72, "PBEsol": 1.87, "RPBE": 1.65}, "log10_of_the_hop's_rate_per_s": {"100 °C": {"r²SCAN": 11.7, "PBEsol": 12.1, "RPBE": 11.6, "spread": 0.5}, "400 °C": {"r²SCAN": 12.5, "PBEsol": 12.7, "RPBE": 12.5, "spread": 0.2}}, "host_settled_by_eV": {"r²SCAN": 0.02}, "in_r²SCAN": {"with_no_vacancy": {"distance_from_the_site_Å": 0.2, "neighbours": {"Ni": {"count": 7, "shortest_Å": 2.36, "mean_Å": 2.61}, "W": {"count": 5, "shortest_Å": 2.42, "mean_Å": 2.64}}, "charge_e": -0.56, "volume_Å³": 14.7, "moment_μB": 0.0}, "at_the_start": {"neighbours": {"Ni": {"count": 6, "shortest_Å": 2.39, "mean_Å": 2.55}, "W": {"count": 5, "shortest_Å": 2.39, "mean_Å": 2.76}}, "charge_e": -0.47, "volume_Å³": 15.4, "moment_μB": 0.0, "atoms_near": "W -0.30 -2.31 0.52; Ni -1.62 1.73 -0.37; W 0.80 0.42 2.30; W 0.14 0.90 -2.31; Ni 1.44 -1.35 -1.54; Ni 0.85 2.35 0.17; Ni -1.93 -0.03 1.65; Ni 1.97 -1.60 0.81; Ni -2.45 -1.15 -0.28; W -1.18 -1.42 -2.29; W -1.11 2.58 2.13; Ni -0.69 -1.59 3.11"}, "at_the_top": {"neighbours": {"Ni": {"count": 5, "shortest_Å": 2.41, "mean_Å": 2.53}, "W": {"count": 5, "shortest_Å": 2.46, "mean_Å": 2.8}}, "charge_e": -0.44, "volume_Å³": 15.8, "moment_μB": 0.0, "atoms_near": "Ni 0.27 2.38 0.28; Ni 1.00 -1.60 -1.51; W 0.27 0.23 2.43; W -0.42 0.71 -2.32; W -0.75 -2.27 0.63; Ni -1.99 1.52 -0.32; Ni 1.58 -1.79 0.86; Ni -2.22 -0.12 1.64; W -1.64 -1.58 -2.14; Ni -2.97 -1.30 -0.18; W 2.35 0.22 -2.57"}, "moving_most_across_the_top": "the guest", "at_the_end": {"neighbours": {"Ni": {"count": 5, "shortest_Å": 2.45, "mean_Å": 2.59}, "W": {"count": 6, "shortest_Å": 2.55, "mean_Å": 2.68}}, "charge_e": -0.58, "volume_Å³": 15.6, "moment_μB": 0.0}, "jump_Å": 2.24, "neighbours_left_behind": 6, "other_atoms_that_moved_over_1_Å": [], "band": [[0.0, 0.0], [0.1, 0.03], [0.5, 0.18], [1.1, -0.14], [1.8, -1.17], [2.2, -1.34], [2.2, -1.33]], "moved_with_spin": false, "rise_in_the_cell's_pressure_from_start_to_top_GPa": -0.19, "estimated_change_at_a_relaxed_volume_eV": {"barrier": 0.0}}}], "run_times": ["r²SCAN relaxations and elastic bands in our DFT code, for a hop into a vacancy, 8 runs (99 atoms): 23 to 39 s each on one H200.", "searches for lower electronic states, and single points in r²SCAN, PBEsol and RPBE, in our DFT code, 15 runs (99 to 100 atoms): 41 to 142 s each on one H200.", "a search for paths on the learned potential PET-MAD-S 1.6, 4 runs (99 atoms): 48 to 824 s each on 4 vCPUs (AMD EPYC, Intel Xeon).", "r²SCAN relaxations in our DFT code, of a guest on the host's site, 4 runs (100 atoms): 128 to 238 s each on 8 vCPUs (AMD EPYC).", "r²SCAN relaxation of an element's crystal in our DFT code, 3 runs (1 to 2 atoms): 7 to 12 s each on 8 vCPUs (AMD EPYC).", "PBEsol relaxation of an element's crystal in our DFT code, 3 runs (1 to 2 atoms): 7 to 9 s each on 8 vCPUs (AMD EPYC).", "RPBE relaxation of an element's crystal in our DFT code, 3 runs (1 to 2 atoms): 8 s each on 8 vCPUs (AMD EPYC).", "searches for lower electronic states, and single points in r²SCAN, PBEsol and RPBE, in our DFT code (100 atoms): 49 s on one H100."]}